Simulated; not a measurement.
{"formula": "RhAl8", "space_group": "I4/mmm", "property": "relaxed structure and formation energy", "method": {"name": "r²SCAN", "program": "dft", "known_error": "On alloys and other crystals with few anions or none in our tests, it missed measured formation enthalpies by 0.05 eV per atom and volumes by 1.5% on average. Its competing phases and elements may have used any of our builds. Put on one zero, their energies agreed within 0.13 meV per atom in nine of ten, but about one magnetic run in fifty ended in another state."}, "notes": ["A learned potential took the relaxation's first steps, and DFT finished it. No distortion of lower symmetry was looked for, except any that an order of spins or orbitals brings, so the crystal may be unstable against one.", "The hull is built from a list of measured and predicted phases of these elements, in the same method. Most of those were relaxed by a learned potential and then loosely by DFT, which in a few left the potential's cell as it was.", "In our tests the cohesive energies of 22 transition metals missed by 0.4 eV per atom on average, and a compound carries its elements' errors in proportion.", "The states at the Fermi level are averaged over about 0.1 eV.", "A label such as Al1 counts that element's sites, in the structure's order.", "The formation energy is relative to fcc Rh and fcc Al.", "Our list of phases has no other structure of this formula, so none was compared."], "caution": "Some of these results are doubtful; see the notes after them.", "values": {"formation_energy_eV_per_atom": -0.227, "energy_above_hull_meV_per_atom": 89, "cohesive_energy_eV_per_atom": 4.02, "band_gap_eV": 0.0, "states_at_fermi_level_per_eV_per_atom": 0.5, "unenhanced_sommerfeld_coefficient_mJ_per_K2_per_mol_of_atoms": 1.19, "density_g_per_cm3": 3.85, "volume_Å3_per_atom": 15.27, "magnetic_order": "none", "dimensions_of_bonding": 3, "is_polar": false, "nearest_neighbours_Å": {"Al–Al": 2.69, "Rh–Al": 2.73}, "neighbours": {"Rh": "12 Al at 2.73 Å [cuboctahedron]", "Al1": "10 Al at 2.69 to 2.88 Å and 2 Rh at 2.73 Å [cuboctahedron]", "Al2": "1 Rh at 2.73 Å and 11 Al (4 at 2.75, 6 at 2.84 and 1 at 2.91 Å) [cuboctahedron]"}, "shortest_distances_of_other_pairs_Å": {"Rh–Rh": 3.92}, "lowest_mixture_of_other_formulas": [{"formula": "Rh2Al9", "space_group": "P2_1/c", "share_of_atoms": 0.611, "formation_energy_eV_per_atom": -0.517, "structure_is_from": "the Materials Project"}, {"formula": "Al", "share_of_atoms": 0.389}], "energy_above_that_mixture_meV_per_atom": 89}, "structure": {"cell": {"a": 8.376, "c": 3.919}, "sites": [["Rh", "2a", 0, 0, 0], ["Al", "8h", 0.3393, 0.3393, 0], ["Al", "8i", 0.3263, 0, 0]], "relaxed_in": "r²SCAN", "before_relaxation": {"source": "a calculated one from the Alexandria database", "space_group": "I4/mmm", "cell": {"a": 8.401, "c": 3.999}, "sites": [["Rh", "2a", 0, 0, 0], ["Al", "8h", 0.3393, 0.3393, 0], ["Al", "8i", 0.3268, 0, 0]]}}, "notes_on_the_results": {"notes": ["In a separate calculation of its elastic constants at 0 K, a strain lowered the structure's energy, so it came out mechanically unstable. These values are for it undistorted.", "No lower state came from starting with parallel or opposed spins."]}, "run_times": {"relaxation_and_ground_state": ["The learned potential PET-MAD, first guess at the structure, which DFT may not use (9 atoms): 11 s on 4 vCPUs (AMD EPYC).", "r²SCAN single point, 7 runs: from 4 s (9 atoms, 360 k-points, light settings) to 15 s (18 atoms, 160 k-points, spin-polarised, light settings) on 4 vCPUs, summing to 55 s.", "r²SCAN single point (18 atoms, 180 k-points, spin-polarised, light settings): 7 s on 16 vCPUs (AMD EPYC).", "r²SCAN single point (18 atoms, 160 k-points, spin-polarised, light settings): 3 s on one H100 GPU.", "r²SCAN relaxation (9 atoms, 320 k-points, 6 steps): 6 s on 16 vCPUs (AMD EPYC).", "r²SCAN relaxation (9 atoms, 648 k-points, 5 steps): 3 s on one H100 GPU.", "r²SCAN single point with band energies (9 atoms, 320 k-points, bands at 159 k-points): 11 s on 16 vCPUs (Intel Xeon).", "Together these used 11 vCPU-minutes and 6 s of an H100."]}}